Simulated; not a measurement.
{"formula": "Pt2AuBi8", "space_group": "C2/m", "property": "plasma frequency and Fermi velocity", "method": {"name": "r²SCAN+rVV10", "program": "The DFT code and BoltzTraP2 26.3.1", "known_error": "In our tests on 28 metals, its plasma frequencies missed the measured ones by 13% in the median and were mostly too high, most of all in the magnets Fe and FeSn, at 1.7 and 2.6 times the measured."}, "notes": ["BoltzTraP2 interpolated the bands from 11634 irreducible k-points. The sums over the Fermi surface are at 300 K, without spin–orbit coupling. The plasma frequency is Drude's, unscreened. All electrons are taken to have one mean free path λ, which isn't calculated. Correlations that make electrons heavier are left out."], "structure": {"cell": {"a": 11.525, "b": 8.243, "c": 6.418, "beta": 93.42}, "sites": [["Pt", "4i", 0.241, 0, 0.0145], ["Au", "2a", 0, 0, 0], ["Bi", "4i", 0.1425, 0, 0.4016], ["Bi", "4i", 0.3895, 0, 0.7017], ["Bi", "8j", 0.1209, 0.2618, 0.7891]], "relaxed_in": "r²SCAN+rVV10", "starting_structure": "a calculated one from the Alexandria database"}, "values": {"plasma_frequency_eV": 4.58, "rms_fermi_velocity_1e5_m_per_s": 7.01, "resistivity_times_mean_free_path_1e-16_ohm_m2": 17.9, "lowest_plasma_frequency_eV": 4.19, "highest_plasma_frequency_eV": 4.79, "resistivity_times_mean_free_path_along_best_axis_1e-16_ohm_m2": 16.6, "resistivity_times_mean_free_path_along_worst_axis_1e-16_ohm_m2": 21.3}, "ground_state": {"method": "r²SCAN+rVV10", "program": "dft", "energy_above_hull_meV_per_atom": 125, "magnetic_order": "none"}, "notes_on_the_results": {"notes": ["The plasma frequency is 4.79 eV along b, 4.74 at 5° from [101] and 4.19 at 21° from c, with a root mean square of 4.58. On their own k-mesh, these sums have 0.45 states per eV and atom at the Fermi level.", "The resistivity times λ is 16.6 × 10⁻¹⁶ Ω m² along b, 16.7 at 11° from the normal to the bc plane and 21.3 at 11° from c, with a harmonic mean of 17.9.", "The remaining notes are on the crystal's structure and ground state.", "Spin–orbit coupling takes the ground state's density of states at the Fermi level from 0.46 to 0.55 per eV per atom."]}, "run_times": {"this_property": ["r²SCAN+rVV10 single point with band energies, 22 runs (11 atoms, 144 k-points): from 15 s (bands at 70 k-points) to 76 s (bands at 1,293 k-points) on 16 vCPUs, summing to 16 min.", "BoltzTraP2, band interpolation and Boltzmann transport, 4 runs (11 atoms, 7 bands): from 3 s (70 irreducible k-points) to 10 s (1,438 irreducible k-points) on 4 vCPUs (AMD EPYC), summing to 23 s.", "BoltzTraP2, band interpolation and Boltzmann transport, 2 runs (11 atoms, 7 bands): 32 s (3,977 irreducible k-points) and 5.1 min (11,634 irreducible k-points) on 32 vCPUs (AMD EPYC).", "Together these used 7.3 vCPU-hours."]}}